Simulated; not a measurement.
{"material": "amorphous SiO₂/largely crystalline HfO₂ with an oxide layer of 75% Ti and 25% C", "family": "dipole layers between amorphous silica and largely crystalline hafnia", "design": {"dopant": "Ti", "codopant": "C", "share": 25}, "added_cations_1e14_per_cm2": {"C": 1.81, "Ti": 5.44}, "method": "Learned potentials made this structure. NEP89 quenched the two films, and PET-MAD relaxed them, and then, with every mass set to 25 u, melted the middle of the stack at 5000 K, held it at 3200 K for 4.5 ps, cooled it to 1400 K in 9 ps and then to 100 K, and relaxed it. r²SCAN at 500 eV (PAW, Γ point, dipole correction) then relaxed it for up to 12 steps, towards 0.12 eV/Å. Atoms tagged 0 stayed where the potentials put them, and those tagged 2 moved as one body. The undoped stacks' and crystalline oxides' values were calculated beforehand in the DFT code, with the same PAW files. A threshold shift is the vacuum step of a blank, which is the same stack with a layer of HfO₂, less this stack's. In trials with C alone, no chain of bonds joined the silica to the hafnia in 12 of 16 cells. The shift of such a cell is that of two separate faces with the oxide between them, and not of a bonded gate stack. About half of the carbon was free CO₂.", "check_against_measurements": "This method missed its check: for six elements, differences between mean shifts were 0.32 V off, where 0.25 was allowed and predicting no change gives 0.44. That supports a large change's direction, and not its size. The other quantities are unchecked. No measured shift was compared for C. Measured with Ti alone, in other stacks: about +0.25 V for 1 nm of its oxide (Maeng et al., Applied Physics Letters 96, 082905, 2010).", "limits": "There is no silicon channel, gate metal or fixed charge, and the layer was put at the interface by hand. The potentials have no explicit long-range electrostatics. PET-MAD's energies favour large dipoles more than r²SCAN's do, so it probably exaggerates differences between layers. The slab's free faces can set its gap. The melt's height is fixed by an assumed volume for each oxide, which the added thickness mostly repeats.", "note": "This is one small glass. Its step scatters from glass to glass by 0.6 to 1.2 V, depending on the layer, so only the mean of many is a prediction. A state's shares are as the DFT code divides it among the atoms, and another division would give other shares.", "zero_of_the_shifts": "The blank only adds HfO₂ to HfO₂, which should shift nothing, yet its vacuum step lies 0.26 ± 0.05 V from that of the stack with no layer, for an unknown cause. So the zero of these shifts is unsure by about that much, and those from the blank were mostly more negative than the measured ones. This layer's mean shift is negative from the blank and positive from the stack with no layer, so the calculation doesn't show which way it moves a threshold.", "threshold_shift_of_all_cells_V": {"mean": -0.143, "standard_error": 0.059, "cells": 124, "mean_from_the_stack_with_no_layer": 0.131}, "r2SCAN": {"vacuum_step_hafnia_less_silica_eV": -1.2, "slab_gap_eV": 3.205, "highest_filled_state_shares": {"O": 0.95, "Si": 0.0, "Hf": 0.05, "Ti": 0.0, "C": 0.0}, "lowest_empty_state_shares": {"O": 0.22, "Si": 0.0, "Hf": 0.03, "Ti": 0.74, "C": 0.0}, "threshold_shift_V": -0.089, "largest_force_left_eV_per_angstrom": 0.084, "dopants": {"C": {"effective_coordination_number": 2.45, "oxygen_bond_angstrom": 1.217, "share_of_its_oxygens_on_Si": 0.0, "share_of_its_oxygens_on_Hf": 0.6}, "Ti": {"effective_coordination_number": 4.1, "oxygen_bond_angstrom": 1.847, "share_of_its_oxygens_on_Si": 0.33, "share_of_its_oxygens_on_Hf": 0.57}}, "Si_O_Si_bridges": 43, "oxygens_on_one_Si": 10, "O_O_bonds": 0}, "structure_from_the_learned_potentials": {"cell_angstrom": [10.5, 10.5, 29.0], "elements": "O O O Si O Si Si Si Si O O O Si O O Si O O Si O Si O O Si O Si O Si O Si O O O O O Si O O Si O Si O O O O O O Si O O O O O O O Si O Si Si Si Si O Si O O O O O Si O O O O Hf O Hf Hf O O O O O O O O O Hf Hf O O O Hf O Hf O O O O Hf O Hf O O O Hf O Hf Hf O O O O Hf Hf Hf O Hf Hf O Hf O O O Hf Hf Hf O O O Hf O Hf O O O O O O O O Hf O O O O Ti O O O O O O Ti O O O C O O Ti O Ti O C Ti Ti O O", "tags": "101001111001011111000011000010001111110101010010000100011110101101010100221221221222211121211122222122112111212212211112111122121221112121111222111111111111111111111111", "positions_angstrom": [[3.129, 5.459, 9.87], [8.64, 5.703, 7.493], [2.43, 9.888, 9.052], [5.654, 4.928, 6.684], [6.681, 10.021, 8.793], [6.037, 1.003, 9.091], [0.6, 3.947, 11.927], [0.146, 2.91, 16.351], [1.754, 4.893, 9.204], [6.353, 4.644, 8.13], [8.553, 8.902, 7.375], [0.582, 2.34, 12.132], [1.719, 0.686, 8.474], [7.922, 0.645, 12.569], [7.564, 6.068, 11.734], [10.268, 9.048, 10.99], [4.635, 1.202, 9.918], [0.568, 10.294, 11.637], [2.967, 1.622, 5.905], [2.766, 3.223, 5.594], [8.082, 9.222, 8.872], [2.188, 3.916, 7.963], [7.727, 7.77, 9.586], [1.33, 1.156, 11.341], [8.873, 7.211, 5.346], [7.969, 4.474, 8.34], [9.904, 9.843, 5.334], [2.728, 4.519, 6.548], [9.645, 4.572, 12.24], [0.227, 0.651, 5.875], [0.451, 7.987, 6.716], [4.494, 1.259, 5.412], [7.39, 3.337, 12.094], [9.22, 9.757, 9.911], [8.383, 4.425, 9.878], [2.291, 8.34, 9.353], [1.318, 1.56, 9.762], [5.535, 6.651, 10.28], [8.563, 2.838, 5.952], [2.874, 0.942, 11.834], [8.208, 5.837, 5.922], [7.128, 1.693, 10.112], [2.876, 1.287, 7.499], [5.612, 1.218, 12.269], [8.455, 3.114, 7.566], [5.592, 3.574, 5.818], [1.726, 4.548, 12.899], [9.53, 8.482, 6.162], [0.432, 0.506, 7.491], [6.58, 5.996, 5.875], [1.726, 0.815, 5.213], [0.804, 8.172, 10.051], [4.114, 5.325, 6.809], [0.811, 6.047, 8.502], [7.326, 1.817, 5.537], [6.889, 7.308, 10.894], [0.664, 6.948, 14.339], [4.254, 1.676, 11.439], [4.011, 6.503, 10.746], [1.43, 6.865, 7.25], [7.106, 1.78, 11.743], [1.761, 5.754, 6.099], [8.219, 4.619, 11.478], [0.897, 4.217, 10.36], [8.563, 4.352, 5.267], [4.008, 6.107, 12.315], [5.712, 1.647, 7.651], [3.344, 7.96, 10.507], [5.797, 2.002, 6.08], [6.682, 8.599, 11.87], [2.737, 7.598, 7.88], [9.898, 2.016, 5.571], [8.231, 3.067, 21.974], [9.704, 10.066, 23.358], [6.487, 4.6, 15.709], [9.706, 3.066, 23.358], [1.867, 8.316, 22.255], [6.698, 8.316, 20.098], [0.5, 4.814, 23.726], [2.98, 6.566, 21.97], [9.158, 7.428, 19.393], [5.701, 6.568, 21.777], [8.559, 1.317, 23.787], [3.308, 4.816, 23.785], [8.229, 6.569, 21.974], [4.019, 8.757, 19.026], [8.34, 3.777, 18.714], [1.374, 6.212, 16.031], [0.5, 8.316, 23.729], [10.129, 8.947, 15.731], [5.7, 10.066, 21.777], [5.672, 9.894, 19.426], [4.368, 0.89, 19.736], [0.45, 6.471, 19.702], [0.454, 3.065, 21.77], [5.748, 1.316, 23.734], [2.982, 3.066, 21.97], [8.56, 8.318, 23.787], [4.454, 3.065, 23.36], [10.071, 4.498, 19.39], [7.117, 1.317, 22.262], [3.307, 1.317, 23.784], [8.67, 6.34, 14.832], [0.623, 9.901, 18.05], [7.119, 4.817, 22.26], [5.204, 7.925, 15.876], [7.134, 6.689, 19.028], [9.593, 8.592, 17.751], [0.451, 10.065, 21.771], [7.314, 4.935, 20.062], [0.452, 6.566, 21.772], [8.56, 4.819, 23.786], [2.287, 10.049, 19.288], [7.115, 8.317, 22.264], [1.869, 4.814, 22.255], [8.999, 3.256, 16.632], [4.979, 2.758, 19.726], [1.41, 10.211, 16.077], [0.901, 2.79, 17.762], [4.451, 10.066, 23.361], [1.58, 8.216, 20.022], [8.326, 10.218, 18.79], [1.87, 5.079, 20.179], [3.984, 7.514, 17.371], [1.868, 1.316, 22.254], [9.705, 6.566, 23.358], [7.649, 8.171, 17.285], [5.749, 4.815, 23.731], [2.934, 0.154, 17.44], [4.452, 6.565, 23.361], [5.703, 3.065, 21.776], [4.754, 4.293, 16.706], [0.337, 6.858, 17.612], [3.142, 5.691, 16.956], [3.307, 8.316, 23.783], [2.346, 8.13, 16.349], [0.499, 1.317, 23.726], [7.06, 1.086, 19.974], [9.0, 1.818, 19.168], [4.46, 2.36, 16.378], [1.401, 3.224, 19.538], [2.979, 10.066, 21.971], [8.228, 10.067, 21.974], [5.747, 8.316, 23.736], [1.752, 1.308, 20.134], [6.557, 9.042, 16.007], [6.229, 3.27, 18.298], [4.484, 9.176, 13.029], [5.435, 6.175, 18.058], [4.099, 3.232, 11.836], [3.024, 0.25, 14.981], [0.429, 1.462, 15.682], [6.707, 9.874, 13.216], [8.16, 5.5, 17.604], [5.74, 10.168, 17.401], [3.43, 3.487, 18.903], [8.196, 0.855, 19.291], [5.842, 10.487, 14.893], [7.69, 8.889, 14.409], [9.62, 7.797, 14.147], [3.956, 4.497, 14.782], [8.193, 4.933, 15.867], [9.676, 8.253, 12.292], [3.344, 9.008, 13.173], [4.356, 0.632, 16.121], [3.534, 4.518, 13.067], [0.581, 4.356, 15.718], [2.221, 8.778, 13.273]]}, "structure_after_r2SCAN": {"cell_angstrom": [10.5, 10.5, 29.0], "elements": "O O O Si O Si Si Si Si O O O Si O O Si O O Si O Si O O Si O Si O Si O Si O O O O O Si O O Si O Si O O O O O O Si O O O O O O O Si O Si Si Si Si O Si O O O O O Si O O O O Hf O Hf Hf O O O O O O O O O Hf Hf O O O Hf O Hf O O O O Hf O Hf O O O Hf O Hf Hf O O O O Hf Hf Hf O Hf Hf O Hf O O O Hf Hf Hf O O O Hf O Hf O O O O O O O O Hf O O O O Ti O O O O O O Ti O O O C O O Ti O Ti O C Ti Ti O O", "tags": "101001111001011111000011000010001111110101010010000100011110101101010100221221221222211121211122222122112111212212211112111122121221112121111222111111111111111111111111", "positions_angstrom": [[3.12, 5.451, 9.855], [8.64, 5.703, 7.493], [2.45, 9.901, 9.044], [5.654, 4.928, 6.684], [6.681, 10.021, 8.793], [6.02, 0.982, 9.07], [0.606, 3.962, 11.894], [0.142, 2.688, 15.931], [1.746, 4.89, 9.192], [6.353, 4.644, 8.13], [8.553, 8.902, 7.375], [0.586, 2.36, 12.135], [1.719, 0.686, 8.474], [7.934, 0.675, 12.438], [7.543, 6.077, 11.684], [10.27, 9.073, 10.902], [4.61, 1.048, 9.88], [0.542, 10.297, 11.624], [2.967, 1.622, 5.905], [2.766, 3.223, 5.594], [8.082, 9.222, 8.872], [2.188, 3.916, 7.963], [7.788, 7.74, 9.525], [1.313, 1.161, 11.34], [8.873, 7.211, 5.346], [7.969, 4.474, 8.34], [9.904, 9.843, 5.334], [2.728, 4.519, 6.548], [9.649, 4.586, 12.223], [0.227, 0.651, 5.875], [0.451, 7.987, 6.716], [4.494, 1.259, 5.412], [7.38, 3.372, 12.086], [9.226, 9.809, 9.858], [8.401, 4.418, 9.869], [2.308, 8.354, 9.324], [1.305, 1.555, 9.76], [5.56, 6.63, 10.122], [8.563, 2.838, 5.952], [2.857, 0.941, 11.823], [8.208, 5.837, 5.922], [7.064, 1.767, 10.063], [2.876, 1.287, 7.499], [5.594, 1.261, 12.224], [8.455, 3.114, 7.566], [5.592, 3.574, 5.818], [1.782, 4.597, 12.782], [9.53, 8.482, 6.162], [0.432, 0.506, 7.491], [6.58, 5.996, 5.875], [1.726, 0.815, 5.213], [0.816, 8.198, 9.992], [4.114, 5.325, 6.809], [0.811, 6.047, 8.502], [7.326, 1.817, 5.537], [6.892, 7.283, 10.784], [0.605, 6.799, 14.001], [4.234, 1.627, 11.351], [4.053, 6.503, 10.654], [1.43, 6.865, 7.25], [7.077, 1.83, 11.691], [1.761, 5.754, 6.099], [8.223, 4.636, 11.457], [0.87, 4.199, 10.321], [8.563, 4.352, 5.267], [4.13, 6.112, 12.222], [5.712, 1.647, 7.651], [3.375, 7.954, 10.452], [5.797, 2.002, 6.08], [6.642, 8.605, 11.685], [2.737, 7.598, 7.88], [9.898, 2.016, 5.571], [8.304, 2.824, 21.539], [9.778, 9.823, 22.923], [6.522, 4.348, 15.379], [9.78, 2.823, 22.924], [1.941, 8.073, 21.82], [6.76, 8.087, 19.686], [0.574, 4.571, 23.291], [3.054, 6.323, 21.536], [9.194, 7.161, 19.003], [5.775, 6.325, 21.342], [8.633, 1.075, 23.352], [3.382, 4.573, 23.35], [8.302, 6.326, 21.54], [4.045, 8.537, 18.664], [8.385, 3.525, 18.31], [1.378, 5.988, 15.619], [0.573, 8.074, 23.294], [10.118, 8.774, 15.412], [5.774, 9.824, 21.342], [5.693, 9.658, 19.08], [4.432, 0.693, 19.376], [0.493, 6.207, 19.274], [0.527, 2.823, 21.336], [5.822, 1.073, 23.299], [3.056, 2.824, 21.535], [8.633, 8.076, 23.352], [4.528, 2.822, 22.926], [10.132, 4.234, 18.97], [7.191, 1.075, 21.827], [3.38, 1.074, 23.349], [8.599, 6.197, 14.547], [0.637, 9.666, 17.696], [7.193, 4.574, 21.826], [5.194, 7.739, 15.54], [7.17, 6.441, 18.633], [9.604, 8.366, 17.398], [0.525, 9.822, 21.337], [7.362, 4.683, 19.656], [0.525, 6.324, 21.337], [8.634, 4.576, 23.351], [2.292, 9.802, 18.913], [7.189, 8.075, 21.829], [1.943, 4.572, 21.82], [9.01, 2.993, 16.267], [5.042, 2.539, 19.331], [1.419, 10.002, 15.724], [0.997, 2.602, 17.293], [4.525, 9.823, 22.927], [1.631, 7.942, 19.596], [8.365, 9.982, 18.362], [1.937, 4.838, 19.743], [3.967, 7.285, 17.015], [1.942, 1.074, 21.82], [9.778, 6.324, 22.923], [7.646, 7.918, 16.943], [5.822, 4.573, 23.296], [2.943, -0.068, 17.099], [4.526, 6.322, 22.926], [5.777, 2.823, 21.342], [4.775, 4.088, 16.437], [0.358, 6.624, 17.199], [3.12, 5.475, 16.603], [3.38, 8.073, 23.348], [2.355, 7.913, 15.976], [0.573, 1.074, 23.291], [7.133, 0.87, 19.552], [9.086, 1.565, 18.741], [4.474, 2.153, 16.051], [1.464, 2.994, 19.087], [3.053, 9.824, 21.536], [8.302, 9.824, 21.539], [5.821, 8.073, 23.301], [1.813, 1.095, 19.705], [6.553, 8.843, 15.721], [6.281, 3.044, 17.898], [4.427, 9.153, 12.754], [5.449, 5.939, 17.666], [4.088, 3.217, 11.554], [3.018, 0.087, 14.656], [0.405, 1.23, 15.28], [6.751, 9.856, 13.025], [8.202, 5.252, 17.222], [5.766, 9.979, 17.072], [3.529, 3.296, 18.451], [8.259, 0.622, 18.865], [5.836, 10.337, 14.621], [7.717, 8.808, 14.176], [9.563, 7.65, 13.895], [4.025, 4.302, 14.51], [8.217, 4.694, 15.479], [9.602, 8.212, 12.098], [3.306, 8.908, 12.912], [4.349, 0.437, 15.809], [3.603, 4.478, 12.831], [0.502, 4.156, 15.288], [2.197, 8.603, 13.026]]}, "run_times": ["melt and quench of 2 cells with the learned potential PET-MAD, 64 runs (168 atoms): 2,254 to 6,858 s each on 4 vCPUs (AMD EPYC, Intel Xeon).", "r²SCAN relaxation, 124 runs (168 atoms): 97 to 1,110 s each on 16 vCPUs (AMD EPYC, Intel Xeon).", "HSE06 single point, 4 runs (168 atoms): 434 to 783 s each on 16 vCPUs (AMD EPYC, Intel Xeon)."]}